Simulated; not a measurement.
{"formula": "SrAg2SnS4", "space_group": "I222", "property": "band gap", "method": {"name": "HSE06, without phonons or spin–orbit coupling, but for the values that name the coupling", "program": "dft", "known_error": "In our tests on 80 compounds of Cu or Ag, HSE06 missed the measured gap by 0.35 eV on average, and was usually too narrow."}, "notes": ["The change that spin–orbit coupling makes to the gap is from HSE06 made self-consistent with it.", "Coordinates of k are in the reciprocal axes of the conventional cell."], "structure": {"cell": {"a": 6.9, "b": 7.125, "c": 7.824}, "sites": [["Ag", "4i", 0, 0, 0.3083], ["Sr", "2b", 0.5, 0, 0], ["Sn", "2d", 0, 0.5, 0], ["S", "8k", 0.202, 0.306, 0.8227]], "relaxed_in": "r²SCAN", "starting_structure": "a calculated one, made by putting other elements into a structure from the Materials Project or the Crystallography Open Database and relaxing it with the learned potential PET-OMat"}, "values": {"band_gap_eV": 1.11, "gap_type": "indirect", "valence_top_at": "zone-boundary point k = (0, 0, 1)", "conduction_bottom_at": "Γ", "least_direct_gap_eV": 1.85, "least_direct_gap_at": "zone-boundary point k = (0, 0, 1)", "band_gap_with_spin_orbit_eV": 1.11, "least_direct_gap_with_spin_orbit_eV": 1.84}, "ground_state": {"method": "r²SCAN", "program": "dft", "energy_above_hull_meV_per_atom": 0, "band_gap_eV": 0.57, "band_gap_with_spin_orbit_eV": 0.57, "magnetic_order": "none"}, "run_times": {"this_property": ["HSE06 single point (8 atoms, 96 k-points): 17 s on 16 vCPUs (AMD EPYC).", "HSE06 single point with band energies (8 atoms, 3×3×3 k-mesh, bands at 1 k-point): 10 s on 16 vCPUs (AMD EPYC).", "HSE06+SOC single point with band energies (8 atoms, 3×3×3 k-mesh, bands at 1 k-point): 84 s on 16 vCPUs (AMD EPYC).", "Together these used 30 vCPU-minutes."]}}